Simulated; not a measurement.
{"formula": "GdYbV2O8", "space_group": "I-4m2", "property": "effective masses", "method": {"name": "r²SCAN without spin–orbit coupling or phonons, as the bare bands' conductivity masses, averaged over each edge's carriers at 300 K", "program": "The DFT code and BoltzTraP2 26.3.1"}, "notes": ["A carrier's mass is the harmonic mean over directions.", "The distance to the next band is the least at one k-point, among the states within 0.1 eV of the edge.", "The masses are averaged over magnetic domains.", "Spin–orbit coupling on its heavy atoms can change the masses markedly.", "The moments are held in their order, which a real crystal may have lost at 300 K. Another order, even of nearly the same energy, can halve or double a heavy mass.", "Values are capped at 50 mₑ. A heavier mass is only rough, and the interpolation's noise can make it far too light.", "The remaining notes are on the crystal's structure and ground state.", "r²SCAN binds trivalent Yb too weakly, by about 0.6 eV for each Yb atom beyond its usual error, and divalent YbCl₂ by 0.4, in our tests against measurement. It also puts Yb's filled 4f levels too high, which narrows the gap of a compound of divalent Yb or closes it.", "Beside the open 4f shell of trivalent Ce, Eu or Yb, the gap in r²SCAN usually opens at the 4f levels, and was 4 to 8 times too narrow in our tests on five oxides.", "With spin–orbit coupling a gap in r²SCAN is usually too narrow, so it needn't be nearer the real one than the gap without.", "r²SCAN can choose the wrong magnetic order, or give one to a crystal that really has none."], "caution": "Some of these results are doubtful; see the notes after them.", "values": {"electron_mass_mₑ": "over 50", "electron_masses_by_direction_mₑ": {"in the ab plane": "over 50", "along c": "over 50"}, "electron_density_of_states_mass_mₑ": 28, "effective_density_of_conduction_states_at_300_K_per_cm3": 3.7e+21, "distance_to_the_next_conduction_band_of_its_spin_eV": 2.32, "hole_mass_mₑ": 28, "hole_masses_by_direction_mₑ": {"in the ab plane": 27, "along c": 28}, "hole_density_of_states_mass_mₑ": 19, "effective_density_of_valence_states_at_300_K_per_cm3": 2.1e+21, "distance_to_the_next_valence_band_of_its_spin_eV": 0.0}, "structure": {"cell": {"a": 7.134, "c": 6.282}, "sites": [["Gd", "2a", 0, 0, 0], ["Yb", "2c", 0, 0.5, 0.25], ["V", "2b", 0, 0, 0.5], ["V", "2d", 0, 0.5, 0.75], ["O", "8i", 0.1862, 0, 0.6712], ["O", "8i", 0.3182, 0, 0.074]], "relaxed_in": "r²SCAN", "starting_structure": "a guess, made by putting other elements into another crystal's structure, and relaxing or resizing it with learned potentials"}, "ground_state": {"method": "r²SCAN", "program": "dft", "energy_above_hull_meV_per_atom": 3, "magnetic_order": "antiferromagnetic"}, "notes_on_the_results": {"notes": ["Electrons: 1000 mₑ in the ab plane and 50 along c, with a harmonic mean of 140. Their density-of-states mass, with all bands and valleys, is 28.1 mₑ. At the edge's own wavevector, the next band of its spin lies 3.05 eV higher. Among the states within 0.1 eV of the edge, that vertical distance falls to about 2.32 eV.", "The gap of these bands, 0.97 eV, is well under HSE06's, 4.51, so their edges may be other states than the real ones, or have other shapes.", "The magnetic cell is twice as large as the crystal's primitive cell. That folds the bands, so the next band can be the same one, brought from another wavevector."], "on_the_method": {"known_error": "We have no test on magnets or on bands as narrow as its electrons' and holes', whose masses depend strongly on the functional, and whose real carriers often hop as small polarons."}}, "run_times": {"this_property": ["r²SCAN single point with band energies, 8 runs (24 atoms, 128 k-points, spin-polarised): from 53 s (bands at 5 k-points) to 3.5 min (bands at 160 k-points) on 16 vCPUs, summing to 18 min.", "BoltzTraP2, band interpolation and Boltzmann transport (24 atoms, 20 bands, 288 irreducible k-points): 7 s on 4 vCPUs (Intel Xeon).", "Together these used 4.8 vCPU-hours."]}}